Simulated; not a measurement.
{"formula": "Ba2PtCuZn6", "space_group": "R-3m", "property": "electric field gradients and quadrupole couplings", "method": {"name": "r²SCAN", "program": "dft", "known_error": "These runs use's own PAW data, which differ from the ground state's."}, "notes": ["The gradients are for atoms at rest. Vzz is the tensor's principal value of largest size. A coupling is the size of eQVzz/h, for the isotope's tabulated quadrupole moment Q (Stone, IAEA, INDC(NDS)-0833, 2021).", "Spin–orbit coupling is left out, which can move the gradients at and beside Pt. In our tests it moved some heavy elements' by next to nothing, and Bi's in Bi₂Se₃ by over half.", "We haven't compared a gradient at Pt with measurement, so the known error doesn't cover it."], "caution": "Some of these results are doubtful; see the notes after them.", "structure": {"cell": {"a": 6.626, "c": 17.209}, "sites": [["Ba", "6c", 0, 0, 0.208], ["Pt", "3a", 0, 0, 0], ["Cu", "3b", 0, 0, 0.5], ["Zn", "18h", 0.1322, 0.8678, 0.6124]], "relaxed_in": "r²SCAN", "starting_structure": "a calculated one from the Alexandria database"}, "values": {"sites": {"Ba": {"Vzz_1e21_V_per_m2": -8.64, "asymmetry": 0.0, "isotope": "137Ba", "quadrupole_coupling_size_MHz": 49.3, "highest_NQR_line_MHz": 24.7}, "Pt": {"Vzz_1e21_V_per_m2": 5.86, "asymmetry": 0.0, "Vzz_axis": "along c"}, "Cu": {"Vzz_1e21_V_per_m2": 0.69, "asymmetry": 0.0, "isotope": "63Cu", "quadrupole_coupling_size_MHz": 3.68, "highest_NQR_line_MHz": 1.84}, "Zn": {"Vzz_1e21_V_per_m2": -9.59, "asymmetry": 0.08, "isotope": "67Zn", "quadrupole_coupling_size_MHz": 28.3, "highest_NQR_line_MHz": 8.48}}}, "ground_state": {"method": "r²SCAN", "program": "dft", "energy_above_hull_meV_per_atom": 34, "magnetic_order": "none"}, "notes_on_the_results": {"notes": ["By Löwdin's projections in the DFT code, Pt's d orbitals hold 9.31 electrons, and dxy + dx²−y² − (dxz + dyz)/2 − dz² is −0.03, with z along the axis of Vzz. These counts move charge from anions to cations, so they compare only between sites with like neighbours, and to about 0.03 electron. A positive imbalance makes Vzz more positive, but uneven p orbitals, which aren't counted, often outweigh it.", "The gradient at Pt is what is left of large parts that cancel.", "At Ba, Cu and Zn, a coarser mesh of k-points may change the gradient by up to a quarter, or by 0.04 × 10²¹ V/m² where it is small."]}, "run_times": {"this_property": ["r²SCAN single point with electric field gradients (10 atoms, 2,000 k-points): 51 s on 4 vCPUs (Intel Xeon).", "r²SCAN single point with electric field gradients on a coarser k-mesh as a check (10 atoms, 1,024 k-points): 64 s on 4 vCPUs (Intel Xeon).", "r²SCAN single point (10 atoms, 432 k-points): 34 s on 4 vCPUs (AMD EPYC).", "Together these used 9.9 vCPU-minutes."]}}